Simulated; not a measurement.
{"formula": "CaAuZn2Ga", "space_group": "Imm2", "property": "plasma frequency and Fermi velocity", "method": {"name": "r²SCAN", "program": "The DFT code and BoltzTraP2 26.3.1", "known_error": "In our tests on 28 metals, its plasma frequencies missed the measured ones by 13% in the median and were mostly too high, most of all in the magnets Fe and FeSn, at 1.7 and 2.6 times the measured."}, "notes": ["BoltzTraP2 interpolated the bands from 331 irreducible k-points. The sums over the Fermi surface are at 300 K, without spin–orbit coupling. The plasma frequency is Drude's, unscreened. All electrons are taken to have one mean free path λ, which isn't calculated. Correlations that make electrons heavier are left out."], "values": {"plasma_frequency_eV": 6.38, "rms_fermi_velocity_1e5_m_per_s": 8.35, "resistivity_times_mean_free_path_1e-16_ohm_m2": 10.6, "lowest_plasma_frequency_eV": 5.87, "highest_plasma_frequency_eV": 6.68, "resistivity_times_mean_free_path_along_best_axis_1e-16_ohm_m2": 9.38, "resistivity_times_mean_free_path_along_worst_axis_1e-16_ohm_m2": 13.7}, "structure": {"cell": {"a": 4.164, "b": 4.165, "c": 11.176}, "sites": [["Ca", "2a", 0, 0, 0], ["Au", "2a", 0, 0, 0.3901], ["Zn", "2a", 0, 0, 0.6169], ["Zn", "2b", 0, 0.5, 0.2459], ["Ga", "2b", 0, 0.5, 0.7474]], "relaxed_in": "r²SCAN", "starting_structure": "a calculated one from the Alexandria database"}, "ground_state": {"method": "r²SCAN", "program": "dft", "energy_above_hull_meV_per_atom": 49, "magnetic_order": "none"}, "notes_on_the_results": {"notes": ["The plasma frequency is 6.68 eV along a, 6.55 along b and 5.87 along c, with a root mean square of 6.38. On their own k-mesh, these sums have 0.43 states per eV and atom at the Fermi level.", "The resistivity times λ is 9.38 × 10⁻¹⁶ Ω m² along a, 9.69 along b and 13.7 along c, with a harmonic mean of 10.6."]}, "run_times": {"this_property": ["r²SCAN single point with band energies, 3 runs (5 atoms, 480 k-points): from 19 s (bands at 152 k-points) to 34 s (bands at 320 k-points) on 4 vCPUs (AMD EPYC), summing to 72 s.", "BoltzTraP2, band interpolation and Boltzmann transport, 2 runs (5 atoms, 5 bands): 10 s (152 irreducible k-points) and 11 s (331 irreducible k-points) on 4 vCPUs (AMD EPYC).", "Together these used 6.2 vCPU-minutes."]}}